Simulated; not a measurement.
{"property": "core-level binding energies and their shifts (XPS)", "surface": "bare Si(100), with buckled dimers (p(2×2))", "species": "Ti(NMe2)4 (tetrakis(dimethylamido)titanium), adsorbed whole. 2 of its N are each bonded to 1 Si of the surface; its Ti is bonded to 2 Si of the surface.", "structure_from": "r²SCAN+rVV10 in our DFT code relaxed it, after a search with a learned potential. It's the lowest structure found in which the adsorbate stays whole, and its reactions, which may lead lower, weren't searched for. In that functional it lies at -3.58 eV from the clean slab and the free adsorbate.", "series": ["Core levels after adsorption of compounds of Ti on bare Si(100), with buckled dimers (p(2×2)), changing the ligands", "Core levels after adsorption of the compounds M(NMe2)4 on bare Si(100), with buckled dimers (p(2×2)), changing the central atom M", "Core levels after adsorption of Ti(NMe2)4 on the bare (100) faces of group IV, changing the crystal", "Core levels after adsorption of Ti(NMe2)4 on Si(100), changing how the surface is ended"], "slab": "The slab was cut from the bulk crystal, with 7 atomic layers and an H-capped back. The lowest 2 layers and their H are held. Here its cell has 56 Si, 40 H, Ti, 8 C and 4 N in all, on 1.18 nm², which makes 0.85 of the added species per nm². The p(2×2) buckling stands in for the real face's closely related c(4×2).", "definition": "A binding energy is the energy that takes one electron out of that atom's core shell, with the other electrons relaxed and the nuclei held, as in the main line of an X-ray photoelectron spectrum (XPS). It counts from the clean face's vacuum level, with the substrate's own lines held where they are on the clean face, as spectra are aligned in practice. A measured spectrum counts from the sample's Fermi level, and so lies several eV lower, so it's the distances between the lines here, the substrate's included, that compare with one. A shift is this line less the other, so that a positive one is a higher binding energy. Its initial-state part is the change in the depth of the shell's Kohn–Sham level without a hole, and its final-state part is the rest, which is negative where the hole is better screened. Satellites, multiplets and vibrations are left out.", "method": "Plane-wave PAW DFT in VASP 6.6.1, in r²SCAN, HSE06 and PBEsol, all on that one structure, with a cutoff of 450 eV, real-space projectors, Gaussian smearing of 0.05 eV, a shifted 2×2 mesh, and the Coulomb kernel cut off across the vacuum. The PAW files are Si_GW, H, Ti_sv, C and N_GW. Each energy is the difference of two self-consistent total energies, with and without the hole (ΔSCF). The hole is spherical and has no spin, and the rest of the core is frozen. The runs have no spin. The electron leaves the slab. Our own classical correction turns the thin slab, with a hole in every cell, into a thick solid with one hole. It treats the hole as a charge in a layered dielectric (after Komsa and Pasquarello, Phys. Rev. Lett. 110, 095505, 2013), whose permittivity is the slab's own answer to a field in r²SCAN. With a hole the bands' fillings are held, with few or no empty bands, so VASP's warnings of too few bands and of their order are expected. The energy is minimised until a step gains under 3 meV, or for at most 16 steps (twice, if those still gain over 30), in PBEsol from the ground state's orbitals, and then in each other functional from the last one's. That aims at the state which grows out of the ground state, though where the hole pulls an empty level down, electrons can drift into it. HSE06 took one point of that mesh, plus r²SCAN's change from there to the whole mesh. Charges are Bader's, from critic2, and count the hole's own. They're only a rough guide to a shift, since a hole makes its atom's basin swell, and the border between two atoms of one element moves easily. So a species' gain of Bader electrons overstates what the hole draws from the slab, most of all where its atom is bonded to the surface. A bond here is a distance within about 0.4 Å of the sum of two covalent radii.", "scale": "The calculation gives only differences, so each functional is made to match one measured line of each element, which no shift depends on: Ti 2p3/2 at 453.8 eV from the Fermi level in titanium (as given by the X-Ray Data Booklet), with HSE06 made to match r²SCAN on TiCl4 gas instead; N 1s at 405.52 eV in NH3 gas (as given by Jana and Herbert, 2023); C 1s at 290.84 eV in CH4 gas (as given by Wang and Chong, 2025); Si 2p3/2 at 107.1 eV in SiH4 gas (our estimate from the 107.3 eV that Ozaki et al., 2016 give for Si 2p, which we take for the doublet's centre). ", "known_errors": "Our lab check was on bare and ended faces of Si, Ge, diamond and SiC, small organic molecules on Si and Ge, and bare III–V faces. r²SCAN missed 31 measured shifts between two lines of one element in one sample by 0.12 eV on average, or 25% of their mean size (HSE06 by 0.12 eV and PBEsol by 0.14 eV), and by 0.6 at most, and had the right sign in 24 of the 25 of 0.2 eV or more. It missed 6 distances between lines of unlike elements by 0.17 eV on average, or 0.06% (HSE06 by 0.16 eV and PBEsol by 0.24 eV), and by 0.3 at most. In a change of those from one species or surface to another it missed by 0.23 eV, or 25% of the changes' mean size. That met our own marks. It had no case like this one, with such a species on this sort of substrate, so these values' errors may be larger. A transition metal's own line in a compound is less sure: r²SCAN missed 6 measured shifts of Ti, Cr, Fe and Co between gases by 0.45 eV on average, or 18% (HSE06 by 0.30 eV). The scale of Ti is set in a metallic crystal, and carries over to other materials less well. On such scales r²SCAN's binding energies of gases were off from measurements by -0.1 to +0.1 eV for Sn, -1.2 to -0.3 eV for Ti, -1.1 to -0.3 eV for Cr, +0.3 to +0.4 eV for Fe and +0.2 to +0.9 eV for Co (at most 0.3%), and no other element was tested. A distance between such a line and another element's has that error too, and shifts between like compounds should be surer. On the molecules by which we chose the PAW files, r²SCAN's shifts differed on average from those of all-electron PySCF, whose whole core relaxes, by 0.09 eV for Ti (3%; 3 molecules; 0.10 eV in the final-state part alone), 0.04 eV for N (1%; 8 molecules; 0.02 eV in the final-state part alone), 0.05 eV for C (1%; 10 molecules; 0.03 eV in the final-state part alone) and 0.18 eV for Si (7%; 6 molecules; 0.11 eV in the final-state part alone). In tests on a few insulators and semiconductors, a line moved by 0.03 eV on average and 0.16 at most with the holes twice as far apart, at the same coverage (21 holes, in PBEsol); by 0.03 eV on average and 0.10 at most with a thicker slab (9 holes, in PBEsol); by 0.01 eV on average and 0.08 at most with a finer k-mesh (15 holes, in PBEsol); by 0.03 eV on average and 0.13 at most with a cutoff of 600 eV and exact projectors (9 holes, in r²SCAN). No shift of a surface species from a free molecule was checked against measurements, and such a one also has the error of the face's vacuum level. The lines are for this coverage, and include the field of the species in the other cells. In three PBEsol tests outside metals, a quarter of the coverage moved a line by 0.14 to 0.37 eV, or 14 to 27% of the species' change to the vacuum level. A line also depends on its structure: bonds 0.02 Å shorter moved one molecule's Hf 4f by 0.22 eV.", "doubts_on_the_structure": ["It counts as whole, but has 2 Ti–N bonds stretched by over 18%, and so has gone part of the way to a reaction."], "substrate": {"about": "Its own lines are of a hole on one atom near the clean slab's middle, which is only 4 Å under its outermost atoms, moved by their initial-state shifts to the mean of that element's atoms there.", "binding_energy_eV": {"Si 2p3/2": {"r²SCAN": 104.24, "HSE06": 104.29, "PBEsol": 104.34}}, "standard_deviation_of_those_atoms'_levels_in_r²SCAN_eV": {"Si": 0.17}, "electronic_permittivity_in_the_slab's_middle_in_r²SCAN": 12.8, "change_of_the_vacuum_level_from_the_clean_face's_in_r²SCAN_eV": -1.65}, "lines": [{"line": "Ti 2p3/2", "atom": "Ti1", "which_is": "Ti in Ti(NMe2)4, bonded to 4 N, and to 2 Si of the surface", "atoms_like_it_with_itself": 1, "bond_lengths_ang": {"N": [1.93, 1.93, 2.26, 2.27], "surface Si": [2.99, 3.03]}, "height_over_the_clean_face's_outermost_heavy_atom_ang": 2.0, "doubt": "Its energy was slow to settle, probably as electrons drifted into a level that the hole pulls down. So every functional's value may include some or all of that transfer, and a measured line may be split, or lie higher. ", "binding_energy_eV": {"r²SCAN": 460.69, "HSE06": 460.62, "PBEsol": 460.33}, "shifts": [{"from": "free Ti(NMe2)4's Ti bonded to 4 N", "eV": {"r²SCAN": 0.12, "HSE06": 0.05, "PBEsol": 0.02}, "initial-state_part_in_r²SCAN_eV": 2.88, "final-state_part_in_r²SCAN_eV": -2.76}], "in_r²SCAN": {"bader_charge_without_and_with_the_hole_e": [1.93, 1.55], "species'_gain_of_bader_electrons_with_the_hole": 0.77, "correction_for_the_hole's_images_already_included_eV": 2.72}}, {"line": "N 1s", "atom": "N2", "which_is": "N in Ti(NMe2)4, bonded to 2 C and Ti, and to Si of the surface", "atoms_like_it_with_itself": 2, "bond_lengths_ang": {"C": [1.48, 1.48], "Ti": [2.27], "surface Si": [1.85]}, "height_over_the_clean_face's_outermost_heavy_atom_ang": 1.4, "binding_energy_eV": {"r²SCAN": 404.24, "HSE06": 404.32, "PBEsol": 404.27}, "shifts": [{"from": "free Ti(NMe2)4's N bonded to 2 C and Ti", "eV": {"r²SCAN": 1.4, "HSE06": 1.42, "PBEsol": 1.27}, "initial-state_part_in_r²SCAN_eV": 3.0, "final-state_part_in_r²SCAN_eV": -1.6}], "in_r²SCAN": {"bader_charge_without_and_with_the_hole_e": [-1.49, -1.34], "species'_gain_of_bader_electrons_with_the_hole": 0.24, "correction_for_the_hole's_images_already_included_eV": 2.77}}, {"line": "C 1s", "atom": "C3", "which_is": "C in Ti(NMe2)4, bonded to 3 H and N", "atoms_like_it_with_itself": 8, "bond_lengths_ang": {"H": [1.09, 1.09, 1.1], "N": [1.48]}, "height_over_the_clean_face's_outermost_heavy_atom_ang": 1.5, "binding_energy_eV": {"r²SCAN": 290.7, "HSE06": 290.73, "PBEsol": 290.55}, "shifts": [{"from": "free Ti(NMe2)4's C bonded to 3 H and N (the mean of 8 such atoms, at 290.83 eV in r²SCAN, which lie from 290.77 to 290.88)", "eV": {"r²SCAN": -0.13, "HSE06": -0.12, "PBEsol": -0.25}, "initial-state_part_in_r²SCAN_eV": 1.62, "final-state_part_in_r²SCAN_eV": -1.75}], "in_r²SCAN": {"bader_charge_without_and_with_the_hole_e": [0.31, -0.8], "species'_gain_of_bader_electrons_with_the_hole": 0.18, "range_of_the_like_atoms'_initial-state_shifts_from_this_one_eV": [-0.13, 0.19], "correction_for_the_hole's_images_already_included_eV": 2.8}}, {"line": "N 1s", "atom": "N4", "which_is": "N in Ti(NMe2)4, bonded to 2 C and Ti", "atoms_like_it_with_itself": 2, "bond_lengths_ang": {"C": [1.45, 1.46], "Ti": [1.93]}, "height_over_the_clean_face's_outermost_heavy_atom_ang": 3.3, "binding_energy_eV": {"r²SCAN": 403.1, "HSE06": 403.16, "PBEsol": 403.2}, "shifts": [{"from": "free Ti(NMe2)4's N bonded to 2 C and Ti", "eV": {"r²SCAN": 0.27, "HSE06": 0.26, "PBEsol": 0.2}, "initial-state_part_in_r²SCAN_eV": 2.09, "final-state_part_in_r²SCAN_eV": -1.82}], "in_r²SCAN": {"bader_charge_without_and_with_the_hole_e": [-1.18, -1.17], "species'_gain_of_bader_electrons_with_the_hole": 0.42, "correction_for_the_hole's_images_already_included_eV": 3.0}}, {"line": "Si 2p3/2", "atom": "Si5", "which_is": "surface Si bonded to 3 Si, and to N of the species", "atoms_like_it_with_itself": 2, "bond_lengths_ang": {"Si": [2.34, 2.38, 2.38], "species N": [1.85]}, "height_over_the_clean_face's_outermost_heavy_atom_ang": -0.4, "binding_energy_eV": {"r²SCAN": 104.69, "HSE06": 104.76, "PBEsol": 104.73}, "shifts": [{"from": "the substrate's own line", "eV": {"r²SCAN": 0.45, "HSE06": 0.47, "PBEsol": 0.39}, "initial-state_part_in_r²SCAN_eV": 0.32, "final-state_part_in_r²SCAN_eV": 0.13}], "in_r²SCAN": {"bader_charge_without_and_with_the_hole_e": [0.41, -0.5], "correction_for_the_hole's_images_already_included_eV": 2.62}}, {"line": "Si 2p3/2", "atom": "Si6", "which_is": "surface Si bonded to 3 Si, and to Ti of the species", "atoms_like_it_with_itself": 2, "bond_lengths_ang": {"Si": [2.35, 2.37, 2.38], "species Ti": [3.03]}, "height_over_the_clean_face's_outermost_heavy_atom_ang": -0.1, "binding_energy_eV": {"r²SCAN": 103.63, "HSE06": 103.72, "PBEsol": 103.82}, "shifts": [{"from": "the substrate's own line", "eV": {"r²SCAN": -0.62, "HSE06": -0.58, "PBEsol": -0.52}, "initial-state_part_in_r²SCAN_eV": -0.53, "final-state_part_in_r²SCAN_eV": -0.09}], "in_r²SCAN": {"bader_charge_without_and_with_the_hole_e": [-0.04, -1.3], "correction_for_the_hole's_images_already_included_eV": 2.62}}], "agreement_of_the_functionals": {"shifts_whose_sign_they_agree_on": 5, "shifts_whose_sign_they_disagree_on": 0, "other_shifts_within_0.1_eV_of_zero_in_one_or_more": 1, "their_mean_span": "0.10 eV, or 20% of the shifts' mean size"}, "clean_face's_top_atoms'_binding_energies_in_r²SCAN_eV": ["Si bonded to 3 Si, 0.0 Å deep: 103.74", "Si bonded to 4 Si, 1.5 Å deep: 104.27", "Si bonded to 3 Si, 0.7 Å deep: 104.46"], "structure": {"about": "In Å, with z along the outward normal. The atoms with lines are numbered, and the rest of the species and the slab's nearest atoms follow.", "cell_ang": [[10.872, 0.0, 0.0], [0.0, 10.872, 0.0], [0.0, 0.0, 25.0]], "atoms": ["Ti1 0.00 0.00 0.00", "N2 2.19 -0.04 -0.59", "C3 -2.89 1.27 -0.43", "N4 0.30 -1.31 1.39", "Si5 2.11 0.48 -2.36", "Si6 -0.36 -2.17 -2.09", "C 0.03 2.78 1.30", "N -0.30 1.36 1.34", "C -1.07 1.12 2.54", "H -0.89 3.39 1.20", "H 0.52 3.08 2.23", "H 0.67 3.03 0.46", "H -0.50 1.41 3.44", "H -1.35 0.08 2.63", "H -1.98 1.73 2.55", "N -2.19 -0.02 -0.59", "C -2.90 -1.03 0.23", "H -2.96 1.54 0.62", "H -2.35 2.06 -0.96", "H -3.91 1.21 -0.84", "H -2.81 -0.78 1.29", "H -2.48 -2.02 0.06", "H -3.96 -1.05 -0.04", "C 2.87 -1.34 -0.41", "C 2.91 0.96 0.22", "H 2.33 -2.13 -0.93", "H 2.92 -1.59 0.65", "H 3.89 -1.30 -0.80", "H 2.51 1.96 0.03", "H 2.81 0.73 1.28", "H 3.97 0.97 -0.05", "C 0.00 -2.74 1.38", "C 1.05 -1.03 2.60", "H -0.60 -3.01 0.52", "H 0.92 -3.33 1.34", "H -0.53 -3.02 2.30", "H 1.31 0.02 2.67", "H 0.47 -1.31 3.49", "H 1.98 -1.62 2.63", "Si -2.10 -0.56 -2.36", "Si 1.26 -1.33 -3.57", "Si -1.31 -3.94 -3.36", "Si 4.04 1.44 -3.36", "Si 0.38 2.09 -2.10", "Si -1.25 1.24 -3.57", "Si 5.00 3.15 -2.01", "Si -4.99 -3.23 -2.01", "Si -4.03 -1.52 -3.36", "Si 2.72 2.65 -4.89", "Si 0.00 -0.04 -5.04"]}, "run_times": ["the ground state of a slab in VASP, in PBEsol and then r²SCAN, with its answer to a field (109 atoms): 665 s on 16 vCPUs (AMD EPYC).", "the ground state of a slab in VASP, in PBEsol and then r²SCAN and then HSE06 (109 atoms): 674 s on 16 vCPUs (AMD EPYC).", "a core hole of a slab in VASP, in PBEsol and then r²SCAN, 6 runs (109 atoms): 341 to 579 s each on 16 vCPUs (AMD EPYC).", "a core hole of a slab in VASP, in PBEsol and then r²SCAN and then HSE06, 6 runs (109 atoms): 473 to 806 s each on 16 vCPUs (AMD EPYC)."]}